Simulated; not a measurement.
{"reaction": "Mo(CO)5(py) → Mo(CO)4(py) + CO", "what": "Loss of CO from pentacarbonyl(pyridine)molybdenum as a neutral molecule, in the gas", "ligands": {"CO": "carbonyl", "py": "pyridine"}, "about": "Each species is calculated as one uncharged molecule in vacuum, in its lowest form found, whatever its form in a real solid, liquid or vapour. Molecules are chosen to fill series, and some have never been made.", "series": ["Loss of CO from M(CO)5(py) as a neutral molecule, in the gas", "Loss of CO from Mo(CO)5Z (Z neutral) as a neutral molecule, in the gas"], "method": {"program": "The DFT code, in Gaussian basis sets, with all electrons and scalar relativity (X2C).", "structures": "Shapes, conformers and spins were searched with the learned potential OrbMol-v2. The lowest few of each spin were then relaxed in PBE0-D3(BJ), which also gave the harmonic vibrations. That used x2c-TZVPPall on C and H, and the energies' basis on other atoms.", "energies": "Single points on those structures, each with a search for lower electronic states, in x2c-TZVPPall (quadruple zeta from K on) with added diffuse functions, and with no counterpoise correction. Open shells are unrestricted, and so is a singlet where that lowers it. Each species has the spin that is lowest in ωB97M-V, which is the main method. ωB97M(2) is a double hybrid. Its second-order term can fail badly for a partly filled d shell, above all in the first row.", "CCSD(T)": "On restricted Hartree–Fock orbitals, in x2c-TZVPPall, plus MP2's change on going to x2c-QZVPPall with added diffuse functions. Hf to Hg instead have cc-pwCVTZ-PP and cc-pwCVQZ-PP, with core potentials. The valence is correlated, with any shells just under it, and the rest is frozen. It isn't extrapolated to a complete basis.", "thermal_terms": "An ideal gas at 1 bar, of rigid rotors with PBE0-D3(BJ)'s unscaled harmonic vibrations. The entropy of modes under about 100 cm⁻¹ is damped by Grimme's formula. Only one conformer counts, so entropies and free energies of floppy molecules are rough. All the methods share these terms, and the spin–orbit shift.", "charges_and_bond_orders": "Intrinsic charges and spin populations come from the DFT code's own form of intrinsic atomic orbitals, and bond orders are Wiberg–Mayer indices in similar orbitals.", "spin_orbit_coupling": "Its shift is that of self-consistent two-component PBE0, in a triple-zeta basis with spin–orbit core potentials on heavy atoms. A light degenerate radical has its first-order lowering instead, and a free F, Cl or Br atom has its hydride's shift plus that lowering (an atom's from the DFT code's built-in PBE atom)."}, "check_against_measurements": "On 25 measured binding enthalpies of neutral ligands (mostly CO on transition metals, and amines and ethers on group 13), ωB97M-V is off by a mean of 13 kJ/mol (12%), and misses the marks that were set beforehand. Its changes between like molecules are 52% off, and 23 of the 27 clear ones have the right sign. The other methods' mean errors are PBE0-D3(BJ) 14% (a miss), r²SCAN-D4 17% (a miss), ωB97M(2) 27% (a miss), CCSD(T) 9.9% on 18. CCSD(T)'s leaves out 2 cases with a free Cu atom or opposed spins, withheld by a rule made after this check showed that such values can be far off.", "check_of_the_search": "Of 139 random reactions that were searched again, with 2.5 times the effort and other random starts, 0 of 263 species and 2 of 32 saddles came out over 4 kJ/mol lower. The largest fall in a barrier was 41 kJ/mol (13%). The reaction enthalpies moved by a mean of 0.1 kJ/mol (0.04%). That leaves out 1 whose repeat hadn't ended.", "products_less_reactants": {"enthalpy_at_298_K_kJ_per_mol": {"ωB97M-V": 143.7, "PBE0-D3(BJ)": 159.7, "r²SCAN-D4": 163.0, "ωB97M(2)": 153.9, "CCSD(T)": 145.8}, "agreement": "The 5 values agree on its sign. They span 19 kJ/mol, or 13% of ωB97M-V's.", "its_parts_kJ_per_mol": {"ωB97M-V electronic energy": 149.6, "spin–orbit shift": -0.1, "PBE0-D3(BJ) zero-point energy": -7.8, "heating to 298 K": 2.0}, "PBE0-D3(BJ)_entropy_at_298_K_J_per_mol_K": 171, "ωB97M-V_Gibbs_energy_at_1_bar_kJ_per_mol": {"298 K": 93, "500 K": 57, "700 K": 21}, "D3(BJ)_dispersion's_part_of_PBE0's_value_kJ_per_mol": 12.3}, "the_broken_bond_in_PBE0-D3(BJ)": {"ligand": "CO", "distances_Å": {"Mo–C": 2.04}, "bond_order": 0.83, "relaxed_force_constant_N_per_m": 204, "ligand's_intrinsic_charge_e": -0.08, "ligand's_Bader_charge_e": -0.27, "electronic_energy_to_part_the_unrelaxed_fragments_kJ_per_mol": 190, "their_relaxation_afterwards_kJ_per_mol": {"the rest": -23, "the ligand": -2}}, "ceilings_on_the_rate": {"method": "A rough ceiling, as no path was searched: the equilibrium constant, times the rate at which the two products would rejoin if every collision of hard spheres 5 Å across did so, and at most kT/h. A barrier to rejoining, a change of spin or the need to line up makes the real rate lower, perhaps by powers of ten. It's the forward rate alone, in the high-pressure limit, so a small molecule at a reactor's pressure can be far slower, and a surface far faster. The rates aren't checked against measurements, and an error of 10 kJ/mol changes one 8-fold at 300 °C. The methods share their entropies, whose error can be tenfold too, and isn't in the spread.", "200 °C": {"log10_of_the_rate_per_s": {"ωB97M-V": 3.1, "PBE0-D3(BJ)": 1.3, "r²SCAN-D4": 1.0, "ωB97M(2)": 2.0, "CCSD(T)": 2.9}, "spread_across_methods_in_powers_of_ten": 2.1, "in_ωB97M-V": {"set_by": "the products' parting", "ΔH_kJ_per_mol": 142, "log10_of_the_prefactor_of_exp(−ΔH/RT)_per_s": 18.8}}, "300 °C": {"log10_of_the_rate_per_s": {"ωB97M-V": 5.9, "PBE0-D3(BJ)": 4.4, "r²SCAN-D4": 4.1, "ωB97M(2)": 4.9, "CCSD(T)": 5.7}, "spread_across_methods_in_powers_of_ten": 1.8, "in_ωB97M-V": {"set_by": "the products' parting", "ΔH_kJ_per_mol": 141, "log10_of_the_prefactor_of_exp(−ΔH/RT)_per_s": 18.7}}, "400 °C": {"log10_of_the_rate_per_s": {"ωB97M-V": 7.8, "PBE0-D3(BJ)": 6.6, "r²SCAN-D4": 6.3, "ωB97M(2)": 7.0, "CCSD(T)": 7.6}, "spread_across_methods_in_powers_of_ten": 1.5, "in_ωB97M-V": {"set_by": "the products' parting", "ΔH_kJ_per_mol": 140, "log10_of_the_prefactor_of_exp(−ΔH/RT)_per_s": 18.7}}}, "species": [{"species": "Mo(CO)5(py)", "name": "pentacarbonyl(pyridine)molybdenum", "formula": "C10H5MoNO5", "spin": "singlet", "spins_tried": ["singlet", "triplet", "quintet"], "starts_relaxed": {"by the learned potential": 38, "by DFT, until clearly higher": 4}, "in_PBE0-D3(BJ)": {"bonds_to_the_centre": [{"ligand": "CO", "count": 1, "distances_Å": {"Mo–C": 1.973}, "bond_order": 1.04, "relaxed_force_constant_N_per_m": 286, "ligand's_intrinsic_charge_e": -0.1}, {"ligand": "CO", "count": 4, "distances_Å": {"Mo–C": 2.04}, "bond_order": 0.83, "relaxed_force_constant_N_per_m": 204, "ligand's_intrinsic_charge_e": -0.08}, {"ligand": "py", "count": 1, "distances_Å": {"Mo–N": 2.294}, "bond_order": 0.3, "relaxed_force_constant_N_per_m": 113, "ligand's_intrinsic_charge_e": 0.17}], "angles_degrees": {"C–Mo–C": [88, 90, 177], "C–Mo–N": [92, 180]}, "centre's_charge_e": {"intrinsic": 0.25, "Bader": 1.35}, "dipole_moment_D": 7.64, "highest_filled_level_eV": -6.15, "orbital_gap_eV": 4.1, "zero_point_energy_kJ_per_mol": 348.7, "entropy_at_298_K_J_per_mol_K": 555, "strongest_harmonic_infrared_bands_[cm⁻¹,km/mol]": [[391, 96], [624, 130], [2040, 1092], [2053, 4427], [2172, 177]], "atoms_Å": "Mo 0.000 0.000 0.000; C 1.851 0.318 -0.603; O 2.927 0.503 -0.954; C -0.380 -0.863 -1.809; O -0.542 -1.334 -2.835; C 0.488 0.881 1.774; O 0.811 1.380 2.748; C 0.609 -1.809 0.720; O 0.999 -2.809 1.106; C -0.498 1.828 -0.756; O -0.725 2.856 -1.196; C -3.196 -0.100 -0.090; C -4.507 -0.307 0.293; C -4.764 -0.818 1.554; C -3.690 -1.100 2.380; C -2.410 -0.863 1.918; N -2.152 -0.370 0.702; H -2.960 0.298 -1.069; H -5.307 -0.068 -0.395; H -5.780 -0.992 1.885; H -3.832 -1.500 3.375; H -1.549 -1.072 2.539"}}, {"species": "Mo(CO)4(py)", "name": "tetracarbonyl(pyridine)molybdenum", "formula": "C9H5MoNO4", "spin": "singlet", "spins_tried": ["singlet", "triplet", "quintet"], "starts_relaxed": {"by the learned potential": 58, "by DFT, until clearly higher": 10}, "in_PBE0-D3(BJ)": {"bonds_to_the_centre": [{"ligand": "CO", "count": 1, "distances_Å": {"Mo–C": 1.957}, "bond_order": 1.1, "relaxed_force_constant_N_per_m": 294, "ligand's_intrinsic_charge_e": -0.11}, {"ligand": "CO", "count": 2, "distances_Å": {"Mo–C": 2.026}, "bond_order": 0.88, "relaxed_force_constant_N_per_m": 208, "ligand's_intrinsic_charge_e": -0.12}, {"ligand": "CO", "count": 1, "distances_Å": {"Mo–C": 1.91}, "bond_order": 1.3, "relaxed_force_constant_N_per_m": 349, "ligand's_intrinsic_charge_e": -0.09}, {"ligand": "py", "count": 1, "distances_Å": {"Mo–N": 2.275}, "bond_order": 0.3, "relaxed_force_constant_N_per_m": 109, "ligand's_intrinsic_charge_e": 0.16}], "angles_degrees": {"C–Mo–C": [85, 86, 87, 168], "C–Mo–N": [95, 103, 169]}, "centre's_charge_e": {"intrinsic": 0.29, "Bader": 1.28}, "dipole_moment_D": 9.45, "highest_filled_level_eV": -5.91, "orbital_gap_eV": 3.44, "zero_point_energy_kJ_per_mol": 327.6, "entropy_at_298_K_J_per_mol_K": 528, "strongest_harmonic_infrared_bands_[cm⁻¹,km/mol]": [[402, 80], [716, 48], [1998, 1221], [2024, 3029], [2133, 379]], "atoms_Å": "Mo 0.000 0.000 0.000; C -0.925 0.511 -1.647; O -1.469 0.812 -2.614; C -1.454 -1.401 0.177; O -2.371 -2.084 0.231; C 1.154 1.633 -0.337; O 1.677 2.625 -0.566; C -1.186 1.177 0.927; O -1.899 1.883 1.494; C 0.901 -1.867 2.418; C 1.683 -2.433 3.406; C 2.954 -1.928 3.627; C 3.387 -0.869 2.849; C 2.540 -0.356 1.885; N 1.311 -0.841 1.658; H -0.096 -2.235 2.221; H 1.292 -3.256 3.988; H 3.591 -2.349 4.395; H 4.368 -0.432 2.983; H 2.843 0.480 1.270"}}, {"species": "CO", "name": "carbon monoxide", "formula": "CO", "smiles": "[C-]#[O+]", "spin": "singlet"}], "run_times": ["search over shapes, conformers and spins, with the learned potential OrbMol-v2, 3 runs (2 to 22 atoms): 11 to 294 s each on 4 vCPUs (AMD EPYC, Intel Xeon).", "PBE0-D3(BJ) relaxations and vibrations, in the DFT code, 2 runs (20 to 22 atoms): 1,196 to 1,370 s each on 16 vCPUs (AMD EPYC).", "single points in four functionals, with PBE0's charges and bond orders, in the DFT code, 2 runs (20 to 22 atoms): 149 to 330 s each on 16 vCPUs (AMD EPYC).", "PBE0-D3(BJ) relaxations and vibrations, in the DFT code (2 atoms): 6 s on 4 vCPUs (AMD EPYC).", "single points in four functionals, with PBE0's charges and bond orders, in the DFT code (2 atoms): 9 s on 4 vCPUs (AMD EPYC).", "PBE0 single points without and with spin–orbit coupling, in the DFT code, 2 runs (20 to 22 atoms): 23 s each on 8 vCPUs (AMD EPYC).", "CCSD(T) in a triple-zeta basis, and MP2 in a quadruple-zeta one, in the DFT code, 2 runs (20 to 22 atoms): 54 to 75 s each on one H200.", "PBE0 single points without and with spin–orbit coupling, in the DFT code (2 atoms): 3 s on 4 vCPUs (AMD EPYC).", "CCSD(T) in a triple-zeta basis, and MP2 in a quadruple-zeta one, in the DFT code (2 atoms): 3 s on 4 vCPUs (AMD EPYC).", "PBE0-D3(BJ) single points of the two unrelaxed fragments, in the DFT code (20 atoms): 31 s on 8 vCPUs (AMD EPYC)."]}